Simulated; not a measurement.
{"formula": "AlICl6", "space_group": "P2_1", "property": "point defect", "of": {"defect": "Mg on Al's site"}, "method": {"name": "r²SCAN+rVV10 supercell at one k-point, searched from several starting structures in PBEsol, corrected for its size, and set against HSE06's band edges", "program": "VASP 6.6.1, with our DFT code for the band edges and the permittivity, and pydefect 0.10.1 for the correction", "known_error": "Twenty-four acceptors' levels were 0.26 eV from measured ones on average, and mostly too deep, and localised holes were up to 0.8 eV too deep; formation energies were 0.5 eV off for Schottky and Frenkel pairs, nearly all in halides, and a like calculation of neutral oxygen vacancies was 0.8 eV off."}, "notes": ["The remaining notes are on the crystal's structure and ground state.", "The gap of a halide in r²SCAN+rVV10 is typically 25 to 35% too narrow, by our tests.", "With spin–orbit coupling a gap in r²SCAN+rVV10 is usually too narrow, so it needn't be nearer the real one than the gap without."], "caution": "Some of these results are doubtful; see the notes after them.", "structure": {"cell": {"a": 6.052, "b": 10.849, "c": 6.981, "beta": 97.88}, "sites": [["Al", "2a", 0.0867, 0, 0.0215], ["I", "2a", 0.4856, 0.3422, 0.3062], ["Cl", "2a", 0.1888, 0.1272, 0.8224], ["Cl", "2a", 0.1932, 0.8138, 0.9521], ["Cl", "2a", 0.1998, 0.04, 0.315], ["Cl", "2a", 0.2005, 0.3868, 0.4915], ["Cl", "2a", 0.2778, 0.4924, 0.0007], ["Cl", "2a", 0.3053, 0.714, 0.4681]], "relaxed_in": "r²SCAN+rVV10", "starting_structure": "a measured one from the Crystallography Open Database"}, "values": {"host_band_gap_eV": 3.42, "stable_charges": [1, 0, -1], "transition_levels": [{"charges": "+1/0", "above_valence_band_eV": null, "below_conduction_band_eV": null}, {"charges": "0/-1", "above_valence_band_eV": 1.59, "below_conduction_band_eV": 1.83, "kind": "hole localised at the defect"}], "formation_energy_with_fermi_level_at_valence_band_top_eV": {"+1": 0.65, "0": 0.82, "-1": 2.4}, "formation_energy_with_fermi_level_in_mid_gap_eV": 0.69, "growth_for_these_energies": {"chemical_potentials_from_elements_at_0_K_eV": {"Mg": -6.45, "Al": -7.06}, "in_equilibrium_with": ["the phases into which the crystal would decompose, in its place", "I₂ gas at 1000 K and 1 bar", "solid AlCl₃ from the Materials Project", "solid MgCl₂ from the Materials Project"]}, "unpaired_electrons": {"+1": 0, "0": 1, "-1": 0}, "capture_of_a_carrier": {"charge_before": 0, "captures": "electron", "zero_phonon_line_eV": 1.84, "relaxation_energy_eV": 1.34, "mean_phonon_energy_meV": 21, "huang_rhys_factor": 63.6, "classical_barrier_to_nonradiative_capture_eV": 0.05, "emission_peak_if_radiative_eV": null, "emission_width_at_300_K_eV": null}}, "ground_state": {"method": "r²SCAN+rVV10", "program": "our DFT code", "energy_above_hull_meV_per_atom": 9, "magnetic_order": "none"}, "notes_on_the_results": {"notes": ["Charges from +1 to −1 were calculated, in a supercell of 48 atoms whose images lie 9.8 Å apart. There, at one k-point, VASP relaxed nine defect structures with PBEsol, and then, with r²SCAN+rVV10, the best at each charge that the defect held. A relaxation stops, often at its first step in the second functional, once it is predicted to gain under 4 meV more in the first or 8 meV in the second, and that gain is counted. One that runs out of steps may have up to 50 meV left. The size correction (after Kumagai and Oba) uses a static permittivity of 4.1 to 7.1 by axis.", "Aligned by the mean electrostatic potential, HSE06's valence-band top lies 0.61 eV below r²SCAN+rVV10's, and its conduction-band bottom 0.29 eV above r²SCAN+rVV10's, whose gap is 2.52 eV with the supercell's settings. These values leave out spin–orbit coupling, which narrows the ground state's gap by 0.12 eV. Unless it is said below, a deep level stays put while those edges move, so its depth changes by that edge's shift.", "The level (+1/0) isn't settled, since if the localised hole comes out too deep, it comes out too near the valence band. The crossing (+1/−1) doesn't depend on that, and lies 0.88 eV above the valence-band top. At the level (0/−1) the hole is localised on a pair of Cl that were 3.89 Å apart. Its energy is taken from the orbital that it empties, in the distorted cell with that orbital filled, since r²SCAN would spread it out, and moves with the valence-band top from r²SCAN to HSE06.", "At a charge of −1, it has 4 Cl at 2.27 to 2.39 Å, where Al had 4 Cl at 2.11 to 2.19 Å. At a charge of +1, it has 4 Cl at 2.33 to 2.56 Å, where Al had 4 Cl at 2.11 to 2.19 Å, and lies 2.0 Å off the site, and 2 Cl atoms have moved 1.0 to 1.1 Å off their sites. At a charge of 0 the defect has the localised hole. It is shared by two Cl, which close from 3.89 to 2.91 Å and hold 50% and 45% of its orbital.", "By these energies the crystal can't form from Cl₂ and I₂ at 1000 K and 1 bar (−1.20 eV for Cl and −1.06 eV for I), so, of the growths that its competing phases allow, the one that needs the least of those gases is taken, whether or not it is the best. These energies put the crystal 9 meV per atom above its competing phases, which is within the functional's error, so the chemical potentials are those at which those phases coexist.", "At a charge of 0 the defect can capture an electron from the conduction-band bottom, which frees 1.84 eV. The atoms then move, by 9.6 amu^½ Å in mass-weighted distance, and give 1.34 eV to phonons, so the emission peaks at 0.49 eV. Of that relaxation, 0.22 eV is the correction for the cell's size, mostly for the ions' polarisation beyond it. The motion and its forces are only those within the cell. By the forces that set off that motion, the phonons' mean energy is 21 meV, and so the Huang–Rhys factor is 64. That makes the band 0.40 eV wide at half its height in the cold, and 0.64 eV at 300 K. The two states' parabolas cross 0.05 eV up, which is the classical barrier to capture without light. Any error in HSE06's gap passes into these energies. Stiff modes rule the phonons' mean energy, so the Huang–Rhys factor is a lower bound. The electron is taken from its band's edge, though by this method it first traps itself in this crystal, by 1.33 eV, which would lower the zero-phonon line by as much. By these energies so much of what the capture frees goes to phonons that it would hardly give light, so its peak and width are only for information. In our tests in GaN, this method's emission peaks were 0.15 to 0.9 eV too low.", "By this method a hole also traps itself in the perfect crystal, by perhaps 0.22 eV, so no more than the rest of its depth binds it to the defect.", "These numbers aren't settled, and are only for information. Counted from the valence-band top, the runs put the level (+1/0) at 0.17 eV.", "With the Fermi level less than 1.02 eV below the conduction-band bottom its energy is below zero, so it would form until it had pushed the Fermi level back.", "At a charge of +1 it has moved so far that it is really an interstitial beside a vacancy. This Mg has no valence electron left to give once the defect's charge is −1, so at +1 the further holes are on the host's atoms, some of which may have formed a new bond. Only the nearest neighbours are listed, so longer bonds may be left out. HSE06 often makes so wide a gap too narrow, by a few tenths of an eV or, in the widest, by over 2 eV, so levels may lie further from one edge or both than is given, and one just inside the true gap may be missed. The edges' error also passes into the formation energies of charged states, and of those with a shallow or localised carrier."]}, "run_times": {"this_property": ["Our DFT code, r²SCAN single point (16 atoms, 24 k-points): 13 s on 4 vCPUs (Intel Xeon).", "Our DFT code, r²SCAN single point (16 atoms, 90 k-points): 26 s on 16 vCPUs (Intel Xeon).", "Our DFT code, r²SCAN single point with band energies (16 atoms, 24 k-points, bands at 79 k-points): 21 s on 16 vCPUs (Intel Xeon).", "Our DFT code, r²SCAN single point with band energies, 2 runs (16 atoms): 25 s (48 k-points, bands at 4 k-points) and 28 s (24 k-points, bands at 15 k-points) on 4 vCPUs (Intel Xeon).", "Our DFT code, HSE06 single point with band energies (16 atoms, 24 k-points, bands at 3 k-points): 2.2 min on 16 vCPUs (Intel Xeon).", "Our DFT code, r²SCAN DFPT Γ-point phonons, permittivity and Born charges with their ground state (16 atoms, 40 k-points, 192-point k-mesh for the field's response in a reduced basis): 22 min on 16 vCPUs (Intel Xeon).", "pydefect, finite-size charge corrections, 17 runs: 2 to 3 s each on 4 vCPUs, summing to 37 s.", "Its runs, timed or not, include those on the perfect crystal, and any on an element, but not those behind its hull of competing phases."]}}